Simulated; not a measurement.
{"material": "amorphous InGaZnO₄", "defect": "interstitial C", "method": "These results are calculated by density functional theory, in the hybrid HSE06 unless a key names another functional. The film is modelled by 6 periodic cells, with no surface, which were chosen from 8 for a low energy and a wide gap. First the learned potential PET-MAD-S 1.6 quenched them from the melt at about 60 K/ps, with springs to keep hot anions from pairing. r²SCAN then aged each by keeping whichever of over 100 local disturbances lowered it, and r²SCAN+rVV10 relaxed it to zero stress. Plain r²SCAN then relaxed its atoms once more. Each site is a random hollow of a cell. The film only relaxes about the defect, and isn't melted or annealed with it, so an impurity that was there during growth may be bonded otherwise. The search can move the defect by a bond or more, and to another place at each charge. Our plane-wave PAW DFT code relaxed each charge at fixed volume and spin, first in r²SCAN (500 eV) from distorted starts and from the neighbouring charges' structures, and then in HSE06 (450 eV) from the best of those, at the k-point (¼, ¼, ¼), with Γ too for the band edges. Spin–orbit coupling and zero-point motion are left out. Charged cells have Kumagai and Oba's correction, and vertical levels that of Gake et al., both in our own code, with the film's dielectric constants from perturbation theory in r²SCAN, at Γ in one to three of its cells.", "known_error": "In our tests, mostly on vacancies, H and main-group guests in oxides and nitrides, a site's thermodynamic level in HSE06 moved by 0.05 eV in VASP at the same structures (root mean square), by 0.2 in a cell four times as large, and by 0.2 with 60% more starts, which moved a mean of six sites by 0.1. Most hardly moved, and a few by 1 eV or more. Those starts moved HSE06's vertical levels by 0.4 eV, and formation energies in both HSE06 and r²SCAN by 0.2, apart from two sites in Si₃N₄. Where we compared them, HSE06's gaps of such cells lay from about 1.5 eV under measured ones (SiO₂ and AlN) to about 1 over (Nb₂O₅), so whether a level near an edge is in a real film's gap isn't settled.", "check_against_measurements": "In HSE06, eleven vertical levels in amorphous oxides were 0.9 eV from measured absorption, photoemission and detrapping energies (root mean square), which misses our bar of 0.6, though an absorption also has the attraction that these leave out. The error in a change was 1.2 eV, against 2.1 for predicting none. HSE06's thermodynamic levels in two silicate glasses failed against redox potentials in melts: under 80% of pairs were in order, and changes were worse than predicting none. A melt compensates each charge and these cells don't, and the errors follow the defect's charge, by about 1 eV for each unit.", "warnings": [], "definitions": "A level is the Fermi level at which two relaxed charges are equal in energy, whatever barrier lies between them. A vertical level keeps the atoms of its first charge, and has no attraction between electron and hole. Each method's edges are its own highest filled and lowest empty levels of the same cell with nothing added. They can be tail states, and they and the film's own traps can lie on the miscoordinated atoms that a fast quench leaves. U is the level at which a charge gains an electron less that at which it loses one. It is given only at sites where every carrier is on or beside the defect, and the spin on the C changes in both steps with no bond between anions made or broken, so its mean needn't be the difference of the mean levels. A carrier counts as spread if under about half of it lies in a sphere of 15 atoms' volume. So small a cell can't hold a shallow, hydrogen-like state. A state with no unpaired electron is spin-restricted. Each method has its own state of each charge, which is the lowest that it found, except that one with a spread carrier has to be 0.7 eV lower to count, and one with a carrier trapped elsewhere 0.5 eV. Charges that weren't tried can be lower, as the film itself can trap further carriers. A bond is any contact within 0.45 Å of the covalent radii's sum that no third atom bridges at over 80°. Formation energies have the Fermi level at the method's own valence edge, and exchange atoms with graphite. They leave out what the glass itself gained, where undoing the defect shows a gain. If the C held all the change, its formal valence would be the charge.", "charges_tried": ["+3", "+2", "+1", "0", "−1", "−2", "−3"], "charges_left_out_as_too_large_for_the_cell": ["+4", "−4"], "sites": 6, "levels": [{"charges": "+3/+2", "above_valence_edge_in_hse06_ev": {"mean": 2.65, "sites": 1}, "below_conduction_edge_in_hse06_ev": {"mean": 0.13, "sites": 1}, "above_valence_edge_by_site_in_hse06_ev": [null, null, null, 2.65, null, null], "above_valence_edge_in_r2scan_ev": {"mean": 0.86, "standard_deviation": 1.22, "sites": 2}, "notes_on_hse06": ["At 5 of the 6 sites there is no value, as a carrier is spread over the cell at charge +3.", "At 5 of the 6 sites charge +3 is the lowest of those tried in some or all of the gap, with a spread electron, so the defect probably ionises further. That state's energy and range are rough.", "At 1 of the 6 sites a carrier lies mainly on the film's atoms beyond the defect's first neighbours at charge +3 and +2, in a trap that the film has anyway or that the defect made."]}, {"charges": "+2/+1", "above_valence_edge_in_hse06_ev": {"mean": 3.02, "standard_deviation": 0.41, "sites": 2}, "below_conduction_edge_in_hse06_ev": {"mean": -0.42, "standard_deviation": 0.27, "sites": 2}, "above_valence_edge_by_site_in_hse06_ev": [null, null, 3.31, null, 2.73, null], "above_valence_edge_where_all_carriers_are_on_or_beside_the_defect_in_hse06_ev": {"mean": 3.31, "sites": 1}, "above_valence_edge_in_r2scan_ev": {"mean": 2.18, "standard_deviation": 0.15, "sites": 2}, "notes_on_hse06": ["At 4 of the 6 sites there is no value, as a carrier is spread over the cell at charge +1.", "At 2 of the 6 sites it lies above the conduction edge, so charge +1 is at best metastable.", "At 1 of the 6 sites a carrier lies mainly on the film's atoms beyond the defect's first neighbours at charge +1, in a trap that the film has anyway or that the defect made."]}, {"charges": "+1/0", "above_valence_edge_in_hse06_ev": {"mean": 2.3, "standard_deviation": 0.11, "sites": 2}, "below_conduction_edge_in_hse06_ev": {"mean": 0.3, "standard_deviation": 0.03, "sites": 2}, "above_valence_edge_by_site_in_hse06_ev": [null, null, 2.38, null, 2.23, null], "above_valence_edge_where_all_carriers_are_on_or_beside_the_defect_in_hse06_ev": {"mean": 2.38, "sites": 1}, "above_valence_edge_in_r2scan_ev": {"mean": 1.22, "standard_deviation": 0.48, "sites": 2}, "notes_on_hse06": ["At 3 of the 6 sites there is no value, as a carrier is spread over the cell at charge +1.", "At 1 of the 6 sites there is no value, as a carrier is spread over the cell at charge +1 and 0.", "At 1 of the 6 sites neither charge is the lowest anywhere in the gap.", "At 1 of the 6 sites a carrier lies mainly on the film's atoms beyond the defect's first neighbours at charge +1 and 0, in a trap that the film has anyway or that the defect made."]}, {"charges": "0/−1", "above_valence_edge_in_hse06_ev": {"mean": 3.63, "standard_deviation": 0.07, "sites": 2}, "below_conduction_edge_in_hse06_ev": {"mean": -0.89, "standard_deviation": 0.01, "sites": 2}, "above_valence_edge_by_site_in_hse06_ev": [null, null, 3.58, 3.68, null, null], "above_valence_edge_where_all_carriers_are_on_or_beside_the_defect_in_hse06_ev": {"mean": 3.58, "sites": 1}, "above_valence_edge_in_r2scan_ev": {"mean": 2.68, "standard_deviation": 0.06, "sites": 2}, "notes_on_hse06": ["At 3 of the 6 sites there is no value, as a carrier is spread over the cell at charge −1.", "At 2 of the 6 sites it lies above the conduction edge, so charge −1 is at best metastable.", "At 1 of the 6 sites there is no value, as a carrier is spread over the cell at charge 0.", "At 1 of the 6 sites a carrier lies mainly on the film's atoms beyond the defect's first neighbours at charge 0 and −1, in a trap that the film has anyway or that the defect made."]}, {"charges": "−1/−2", "above_valence_edge_in_hse06_ev": {"mean": 3.43, "standard_deviation": 0.25, "sites": 3}, "below_conduction_edge_in_hse06_ev": {"mean": -0.73, "standard_deviation": 0.19, "sites": 3}, "above_valence_edge_by_site_in_hse06_ev": [null, 3.33, 3.25, 3.72, null, null], "above_valence_edge_where_all_carriers_are_on_or_beside_the_defect_in_hse06_ev": {"mean": 3.29, "standard_deviation": 0.05, "sites": 2}, "above_valence_edge_in_r2scan_ev": {"mean": 2.53, "standard_deviation": 0.27, "sites": 3}, "notes_on_hse06": ["At 3 of the 6 sites there is no value, as a carrier is spread over the cell at charge −1.", "At 3 of the 6 sites it lies above the conduction edge, so charge −2 is at best metastable.", "At 1 of the 6 sites a carrier lies mainly on the film's atoms beyond the defect's first neighbours at charge −1 and −2, in a trap that the film has anyway or that the defect made."]}, {"charges": "−2/−3", "above_valence_edge_in_hse06_ev": {"mean": 3.83, "standard_deviation": 0.64, "sites": 3}, "below_conduction_edge_in_hse06_ev": {"mean": -1.07, "standard_deviation": 0.66, "sites": 3}, "above_valence_edge_by_site_in_hse06_ev": [null, null, 4.33, 4.04, null, 3.11], "above_valence_edge_where_all_carriers_are_on_or_beside_the_defect_in_hse06_ev": {"mean": 3.72, "standard_deviation": 0.86, "sites": 2}, "above_valence_edge_in_r2scan_ev": {"mean": 2.86, "standard_deviation": 0.6, "sites": 3}, "notes_on_hse06": ["At 3 of the 6 sites there is no value, as a carrier is spread over the cell at charge −3.", "At 3 of the 6 sites it lies above the conduction edge, so charge −3 is at best metastable.", "At 1 of the 6 sites a carrier lies mainly on the film's atoms beyond the defect's first neighbours at charge −2 and −3, in a trap that the film has anyway or that the defect made."]}, {"charges": "+2/0", "above_valence_edge_in_hse06_ev": {"mean": 2.98, "standard_deviation": 0.35, "sites": 5}, "below_conduction_edge_in_hse06_ev": {"mean": -0.27, "standard_deviation": 0.25, "sites": 5}, "above_valence_edge_by_site_in_hse06_ev": [3.0, null, 2.84, 3.17, 2.48, 3.4], "above_valence_edge_where_all_carriers_are_on_or_beside_the_defect_in_hse06_ev": {"mean": 3.12, "standard_deviation": 0.39, "sites": 2}, "above_valence_edge_in_r2scan_ev": {"mean": 1.92, "standard_deviation": 0.28, "sites": 4}, "notes_on_hse06": ["At 4 of the 6 sites it lies above the conduction edge, so charge 0 is at best metastable.", "At 2 of the 6 sites a carrier lies mainly on the film's atoms beyond the defect's first neighbours at charge 0, in a trap that the film has anyway or that the defect made.", "At 1 of the 6 sites there is no value, as a carrier is spread over the cell at charge 0.", "At 1 of the 6 sites a carrier lies mainly on the film's atoms beyond the defect's first neighbours at charge +2 and 0, in a trap that the film has anyway or that the defect made."]}, {"charges": "0/−2", "above_valence_edge_in_hse06_ev": {"mean": 3.55, "standard_deviation": 0.22, "sites": 5}, "below_conduction_edge_in_hse06_ev": {"mean": -0.85, "standard_deviation": 0.15, "sites": 5}, "above_valence_edge_by_site_in_hse06_ev": [3.51, null, 3.42, 3.7, 3.29, 3.85], "above_valence_edge_where_all_carriers_are_on_or_beside_the_defect_in_hse06_ev": {"mean": 3.63, "standard_deviation": 0.3, "sites": 2}, "above_valence_edge_in_r2scan_ev": {"mean": 2.59, "standard_deviation": 0.16, "sites": 3}, "notes_on_hse06": ["At 5 of the 6 sites it lies above the conduction edge, so charge −2 is at best metastable.", "At 3 of the 6 sites a carrier lies mainly on the film's atoms beyond the defect's first neighbours at charge 0 and −2, in a trap that the film has anyway or that the defect made.", "At 1 of the 6 sites there is no value, as a carrier is spread over the cell at charge 0."]}], "vertical_levels": [{"from_charge": "+2", "to_charge": "+3", "above_valence_edge_in_hse06_ev": {"mean": -0.55, "standard_deviation": 0.05, "sites": 3}, "below_conduction_edge_in_hse06_ev": {"mean": 3.15, "standard_deviation": 0.1, "sites": 3}, "above_valence_edge_by_site_in_hse06_ev": [null, -0.49, -0.57, null, -0.58, null], "notes_on_hse06": ["At 3 of the 6 sites there is no value, as a carrier lay away from the defect, the orbital nearest the gap wasn't the defect's, the changed state wasn't found on it, or a calculation failed. The mean leaves such sites out.", "At 3 of the 6 sites it lies within the valence band."]}, {"from_charge": "+1", "to_charge": "+2", "above_valence_edge_in_hse06_ev": {"mean": 0.45, "sites": 1}, "below_conduction_edge_in_hse06_ev": {"mean": 2.25, "sites": 1}, "above_valence_edge_by_site_in_hse06_ev": [null, null, 0.45, null, null, null], "notes_on_hse06": ["At 5 of the 6 sites there is no value, as a carrier lay away from the defect, the orbital nearest the gap wasn't the defect's, the changed state wasn't found on it, or a calculation failed. The mean leaves such sites out."]}, {"from_charge": "0", "to_charge": "+1", "above_valence_edge_in_hse06_ev": {"mean": 1.11, "standard_deviation": 0.27, "sites": 2}, "below_conduction_edge_in_hse06_ev": {"mean": 1.62, "standard_deviation": 0.32, "sites": 2}, "above_valence_edge_by_site_in_hse06_ev": [null, null, 1.3, null, null, 0.92], "notes_on_hse06": ["At 4 of the 6 sites there is no value, as a carrier lay away from the defect, the orbital nearest the gap wasn't the defect's, the changed state wasn't found on it, or a calculation failed. The mean leaves such sites out."]}, {"from_charge": "−1", "to_charge": "0", "above_valence_edge_in_hse06_ev": {"mean": 1.53, "standard_deviation": 0.15, "sites": 2}, "below_conduction_edge_in_hse06_ev": {"mean": 1.13, "standard_deviation": 0.21, "sites": 2}, "above_valence_edge_by_site_in_hse06_ev": [null, 1.64, 1.42, null, null, null], "notes_on_hse06": ["At 4 of the 6 sites there is no value, as a carrier lay away from the defect, the orbital nearest the gap wasn't the defect's, the changed state wasn't found on it, or a calculation failed. The mean leaves such sites out."]}, {"from_charge": "−2", "to_charge": "−1", "above_valence_edge_in_hse06_ev": {"mean": 2.09, "standard_deviation": 0.28, "sites": 3}, "below_conduction_edge_in_hse06_ev": {"mean": 0.61, "standard_deviation": 0.36, "sites": 3}, "above_valence_edge_by_site_in_hse06_ev": [null, 2.41, 1.96, null, null, 1.88], "notes_on_hse06": ["At 3 of the 6 sites there is no value, as a carrier lay away from the defect, the orbital nearest the gap wasn't the defect's, the changed state wasn't found on it, or a calculation failed. The mean leaves such sites out."]}], "u_by_charge_in_hse06_ev": {"+1": {"mean": -0.92, "sites": 1}, "0": {"mean": 1.2, "sites": 1}, "−1": {"mean": -0.33, "sites": 1}, "−2": {"mean": 1.07, "sites": 1}}, "states_in_hse06": [{"charge": "+3", "sites_by_where_its_carriers_lie": {"some spread over the cell": 5, "some trapped elsewhere in the film": 1}, "sites_where_it_is_the_lowest_of_the_charges_tried_somewhere_in_the_gap": 6, "sites_by_unpaired_electrons": {"1": 1}, "sites_by_element_with_most_spin": {"In": 1}, "spin_on_the_added_C_where_the_state_has_unpaired_electrons": {"mean": 0.0, "sites": 1}, "bonds_of_the_added_C": {"O": {"mean_number": 3.0, "mean_length_angstrom": 1.28}}, "formation_energy_in_r2scan_ev": {"mean": -1.95, "standard_deviation": 1.19, "sites": 2}}, {"charge": "+2", "sites_by_where_its_carriers_lie": {"on or beside the defect": 5, "some trapped elsewhere in the film": 1}, "sites_where_it_is_the_lowest_of_the_charges_tried_somewhere_in_the_gap": 3, "sites_by_unpaired_electrons": {"0": 6}, "the_guests_spin_and_bonds_are_of": "the 5 of these sites with no carrier elsewhere", "bonds_of_the_added_C": {"O": {"mean_number": 2.0, "mean_length_angstrom": 1.28}, "Zn": {"mean_number": 0.8, "mean_length_angstrom": 1.98}, "In": {"mean_number": 0.2, "mean_length_angstrom": 2.26}}, "formation_energy_in_r2scan_ev": {"mean": -0.95, "standard_deviation": 0.36, "sites": 6}}, {"charge": "+1", "sites_by_where_its_carriers_lie": {"some spread over the cell": 4, "on or beside the defect": 1, "some trapped elsewhere in the film": 1}, "sites_where_it_is_the_lowest_of_the_charges_tried_somewhere_in_the_gap": 0, "sites_by_unpaired_electrons": {"1": 2}, "sites_by_element_with_most_spin": {"C": 1, "In": 1}, "the_guests_spin_and_bonds_are_of": "the 1 of these sites with no carrier elsewhere", "spin_on_the_added_C_where_the_state_has_unpaired_electrons": {"mean": 0.34, "sites": 1}, "bonds_of_the_added_C": {"O": {"mean_number": 1.0, "mean_length_angstrom": 1.17}, "Zn": {"mean_number": 1.0, "mean_length_angstrom": 2.08}, "Ga": {"mean_number": 1.0, "mean_length_angstrom": 2.11}}, "formation_energy_in_r2scan_ev": {"mean": 1.31, "standard_deviation": 0.21, "sites": 2}}, {"charge": "0", "sites_by_where_its_carriers_lie": {"some trapped elsewhere in the film": 3, "on or beside the defect": 2, "some spread over the cell": 1}, "sites_where_it_is_the_lowest_of_the_charges_tried_somewhere_in_the_gap": 1, "sites_by_unpaired_electrons": {"0": 5}, "the_guests_spin_and_bonds_are_of": "the 2 of these sites with no carrier elsewhere", "bonds_of_the_added_C": {"Ga": {"mean_number": 1.5, "mean_length_angstrom": 1.99}, "O": {"mean_number": 1.0, "mean_length_angstrom": 1.23}, "Zn": {"mean_number": 0.5, "mean_length_angstrom": 2.0}}, "formation_energy_in_r2scan_ev": {"mean": 3.04, "standard_deviation": 0.72, "sites": 4}}, {"charge": "−1", "sites_by_where_its_carriers_lie": {"some spread over the cell": 3, "on or beside the defect": 2, "some trapped elsewhere in the film": 1}, "sites_where_it_is_the_lowest_of_the_charges_tried_somewhere_in_the_gap": 0, "sites_by_unpaired_electrons": {"1": 3}, "sites_by_element_with_most_spin": {"C": 1, "O": 1, "In": 1}, "the_guests_spin_and_bonds_are_of": "the 2 of these sites with no carrier elsewhere", "spin_on_the_added_C_where_the_state_has_unpaired_electrons": {"mean": 0.36, "standard_deviation": 0.06, "sites": 2}, "bonds_of_the_added_C": {"O": {"mean_number": 1.0, "mean_length_angstrom": 1.31}, "Zn": {"mean_number": 1.0, "mean_length_angstrom": 2.13}, "In": {"mean_number": 1.0, "mean_length_angstrom": 2.18}, "Ga": {"mean_number": 1.0, "mean_length_angstrom": 1.96}}, "formation_energy_in_r2scan_ev": {"mean": 5.96, "standard_deviation": 0.26, "sites": 3}}, {"charge": "−2", "sites_by_where_its_carriers_lie": {"some trapped elsewhere in the film": 3, "on or beside the defect": 3}, "sites_where_it_is_the_lowest_of_the_charges_tried_somewhere_in_the_gap": 0, "sites_by_unpaired_electrons": {"0": 6}, "the_guests_spin_and_bonds_are_of": "the 3 of these sites with no carrier elsewhere", "bonds_of_the_added_C": {"O": {"mean_number": 1.0, "mean_length_angstrom": 1.46}, "Zn": {"mean_number": 1.0, "mean_length_angstrom": 1.99}, "In": {"mean_number": 1.0, "mean_length_angstrom": 2.18}, "Ga": {"mean_number": 1.0, "mean_length_angstrom": 1.95}}, "formation_energy_in_r2scan_ev": {"mean": 8.29, "standard_deviation": 0.8, "sites": 5}}, {"charge": "−3", "sites_by_where_its_carriers_lie": {"some spread over the cell": 3, "on or beside the defect": 2, "some trapped elsewhere in the film": 1}, "sites_where_it_is_the_lowest_of_the_charges_tried_somewhere_in_the_gap": 0, "sites_by_unpaired_electrons": {"1": 3}, "sites_by_element_with_most_spin": {"C": 2, "In": 1}, "the_guests_spin_and_bonds_are_of": "the 2 of these sites with no carrier elsewhere", "spin_on_the_added_C_where_the_state_has_unpaired_electrons": {"mean": 0.74, "standard_deviation": 0.04, "sites": 2}, "bonds_of_the_added_C": {"Ga": {"mean_number": 1.5, "mean_length_angstrom": 1.96}, "Zn": {"mean_number": 1.5, "mean_length_angstrom": 2.02}, "In": {"mean_number": 1.0, "mean_length_angstrom": 2.23}}, "formation_energy_in_r2scan_ev": {"mean": 11.51, "standard_deviation": 0.59, "sites": 3}}], "film": {"cells": 6, "atoms_in_a_cell": {"Ga": 15, "In": 15, "O": 60, "Zn": 15}, "atoms_of_all_its_cells_by_number_of_bonds_in_r2scan": {"Ga": {"4": 48, "5": 37, "6": 5}, "In": {"5": 43, "6": 47}, "O": {"2": 1, "3": 147, "4": 210, "5": 2}, "Zn": {"3": 1, "4": 60, "5": 28, "6": 1}}, "density_in_r2scan_rvv10_g_per_cm3": 6.09, "static_dielectric_constant_in_r2scan": 12.78, "electronic_dielectric_constant_in_r2scan": 4.14, "gap_in_hse06_ev": 2.69, "gap_in_r2scan_ev": 1.5, "cells_found_to_trap_one_hole_stably_with_nothing_added_in_hse06": "6 of 6", "level_of_that_hole_above_valence_edge_in_hse06_ev": {"mean": 0.62, "standard_deviation": 0.11, "sites": 6}, "cells_found_to_trap_one_electron_stably_with_nothing_added_in_hse06": "0 of 6"}, "run_times": ["a batch of r²SCAN relaxations in our DFT code, 341 runs (105 to 106 atoms): 16 to 1,879 s each on 16 vCPUs (AMD EPYC, Intel Xeon).", "a batch of r²SCAN single points in our DFT code, 6 runs (105 atoms): 10 to 14 s each on 16 vCPUs (AMD EPYC).", "a batch of HSE06 relaxations in our DFT code, 68 runs (105 to 106 atoms): 92 to 1,062 s each on 16 vCPUs (AMD EPYC).", "a batch of HSE06 single points in our DFT code, 11 runs (105 to 106 atoms): 35 to 1,310 s each on 16 vCPUs (AMD EPYC)."]}